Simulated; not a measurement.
{"formula": "CmBr2Cl", "space_group": "Pm", "property": "relaxed structure and formation energy", "method": {"name": "r²SCAN+rVV10", "program": "dft", "known_error": "On compounds of Pa to Cm in our tests, with or without rVV10, it missed over 50 measured formation enthalpies by 0.07 to 0.08 eV per atom and 147 volumes by 2.2% on average."}, "notes": ["DFT took every step of the relaxation. No distortion of lower symmetry was looked for, except any that an order of spins or orbitals brings, so the crystal may be unstable against one.", "The values with spin–orbit coupling rest on a further run, with no atom moved and the spins started along c. All the others leave it out. With Pa to Cm we haven't tested the coupling's effect on the formation energy against measurement, and it can differ much between functionals and between programs.", "The hull is built from a list of measured and predicted phases of these elements, in the same method. Most of those were relaxed by a learned potential and then loosely by DFT, which in a few left the potential's cell as it was.", "In our tests the cohesive energies of Th to Cm missed by up to 1 eV per atom.", "The density takes Cm's mass number as 247.", "A label such as Cm1 counts that element's sites, in the structure's order.", "Nearly all the compounds of Cm from which the hull is built are copies of like elements' compounds, so a missing competing phase is likelier than usual.", "Curium has no stable isotope, so this crystal is radioactive.", "Its gap is called direct or indirect in the zone of the magnetic cell, which is twice as large as the crystal's primitive cell and folds its bands.", "The gap of a halide in r²SCAN+rVV10 is typically 25 to 35% too narrow, by our tests.", "With spin–orbit coupling a gap in r²SCAN+rVV10 is usually too narrow, so it needn't be nearer the real one than the gap without.", "r²SCAN+rVV10 can choose the wrong magnetic order, or give one to a crystal that really has none."], "structure": {"cell": {"a": 7.605, "b": 4.245, "c": 7.787, "beta": 118.64}, "sites": [["Cm", "1a", 0, 0, 0], ["Cm", "1b", 0.338, 0.5, 0.6687], ["Br", "1a", 0.0417, 0, 0.6302], ["Br", "1a", 0.3875, 0, 0.4218], ["Br", "1a", 0.5721, 0, 0.9566], ["Br", "1b", 0.9665, 0.5, 0.2539], ["Cl", "1b", 0.2579, 0.5, 0.0193], ["Cl", "1b", 0.7582, 0.5, 0.7466]], "relaxed_in": "r²SCAN+rVV10", "before_relaxation": {"source": "a guess, made by putting other elements into another crystal's structure, with its cell estimated from like compounds, by learned potentials and a fit to DFT's volumes", "space_group": "Pm", "cell": {"a": 7.621, "b": 4.312, "c": 7.789, "beta": 118.8}, "sites": [["Cm", "1a", 0, 0, 0], ["Cm", "1b", 0.3381, 0.5, 0.6698], ["Br", "1a", 0.0459, 0, 0.6328], ["Br", "1a", 0.3828, 0, 0.4225], ["Br", "1a", 0.5724, 0, 0.954], ["Br", "1b", 0.9682, 0.5, 0.2537], ["Cl", "1b", 0.2544, 0.5, 0.0172], ["Cl", "1b", 0.7583, 0.5, 0.7493]]}}, "values": {"formation_energy_eV_per_atom": -2.238, "energy_above_hull_meV_per_atom": 10, "cohesive_energy_eV_per_atom": 4.34, "band_gap_eV": 3.24, "gap_is_direct": false, "least_direct_gap_eV": 3.28, "density_g_per_cm3": 6.66, "volume_Å3_per_atom": 27.58, "magnetic_order": "antiferromagnetic", "kind_of_order_is_decided_in_this_method": true, "net_moment_μB_per_formula_unit": 0.0, "formation_energy_with_spin_orbit_eV_per_atom": -2.21, "band_gap_with_spin_orbit_eV": 2.88, "dimensions_of_bonding": 3, "is_polar": true, "nearest_neighbours_Å": {"Cm–Cl": 2.84, "Cm–Br": 2.98}, "neighbours": {"Cm1": "4 Cl (2 at 2.84 and 2 at 2.88 Å) and 5 Br at 2.99 to 3.19 Å [CmCl₄Br₅ tricapped trigonal prism]", "Cm2": "2 Cl at 2.95 and 3.07 Å and 7 Br at 2.98 to 3.11 Å [CmCl₂Br₇ tricapped trigonal prism]", "Br1, Br3 and Br4": "3 Cm at 2.98 to 3.11 Å", "Br2": "3 Cm (2 at 3.01 and 1 at 3.19 Å)", "Cl1 and Cl2": "3 Cm at 2.84 to 3.07 Å"}, "lowest_mixture_of_other_formulas": [{"formula": "CmBr3", "space_group": "Cmcm", "share_of_atoms": 0.5, "formation_energy_eV_per_atom": -2.057, "structure_is_by_analogy": true}, {"formula": "CmBrCl2", "space_group": "P2_1/m", "share_of_atoms": 0.5, "formation_energy_eV_per_atom": -2.439, "structure_is_by_analogy": true}], "energy_above_that_mixture_meV_per_atom": 10}, "notes_on_the_results": {"notes": ["Through its 5 Br and 4 Cl, Cm1 shares faces with 2 Cm, and edges with 6 Cm. Through its 7 Br and 2 Cl, Cm2 shares faces with 2 Cm, and edges with 6 Cm.", "The formation energy is relative to antiferromagnetic distorted double hcp Cm, solid Br₂ and Cl₂ molecules.", "Another structure of this formula, one built by analogy with a form of NdBr₂Cl, in space group Cmcm, lies 3 meV per atom below the crystal, which counts as a tie, and its volume is about 2% larger.", "The relaxed crystal is itself among the listed phases, one built by analogy with a form of NdBr₂Cl."]}, "run_times": {"relaxation_and_ground_state": ["r²SCAN+rVV10 single point, 12 runs (spin-polarised): from 29 s (16 atoms, 18 k-points, light settings) to 88 s (8 atoms, 48 k-points) on 4 vCPUs, summing to 9.6 min.", "r²SCAN+rVV10 single point, 4 runs (spin-polarised): from 24 s (16 atoms, 16 k-points, light settings) to 1.7 min (16 atoms, 90 k-points) on 16 vCPUs, summing to 3.5 min.", "r²SCAN+rVV10 relaxation (8 atoms, 48 k-points, spin-polarised, 6 steps): 1.7 min on 16 vCPUs (Intel Xeon).", "r²SCAN+rVV10 single point with band energies, 3 runs (16 atoms, spin-polarised): from 60 s (16 k-points, bands at 13 k-points) to 2.0 min (90 k-points, bands at 69 k-points) on 16 vCPUs (Intel Xeon), summing to 5.0 min.", "r²SCAN+rVV10+SOC single point with band energies, 2 runs (16 atoms, 16 k-points): 2.9 min (bands at 13 k-points) and 28 min (with a search for the band edges over many further k-points) on 16 vCPUs (Intel Xeon).", "Together these used 12 vCPU-hours."]}}